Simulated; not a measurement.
{"property": "adsorption energy beyond DFT", "adsorbate": "NH3", "adsorbate_name": "ammonia", "adsorbate_formula": "H3N", "surface": "bare cubic TaN(100), distorted", "series": ["Adsorption of the hydrides of C, N, O and F on bare cubic TaN(100), distorted, changing the element", "Adsorption of the hydrides of group 15 on bare cubic TaN(100), distorted, changing the element", "Adsorption of ammonia and the methylamines on bare cubic TaN(100), distorted, changing the number of methyl groups", "Adsorption of ammonia and the primary amines, RNH2, on bare cubic TaN(100), distorted, changing the group R", "Adsorption of NHx on bare cubic TaN(100), distorted, changing the number of H", "Adsorption of NH3 on the bare (100) faces of cubic nitrides and carbides, changing the compound"], "definition": "The energy of the slab with one adsorbate, less those of the relaxed clean slab and the free adsorbate, so that a negative one means binding. It has no zero-point, thermal or spin–orbit term.", "slab": "The slab was cut from the bulk crystal, with 3 atomic layers. The lowest is held at the bulk's places. The best arrangements from annealing with the learned potential PET-MAD-S were at most 0.01 eV lower in DFT. Its cell has 48 Ta and 48 N, and one adsorbate on one side, which is 0.65 per nm².", "structures": "A value beyond DFT is from single points on r²SCAN+rVV10's lattice and structures, and not at its own minimum. The structure with the adsorbate is the lowest found in which it stays whole, from poses that learned potentials proposed. Its N is bonded to 1 Ta of the surface.", "methods": {"RPA": "Exact exchange and the RPA's correlation on PBEsol's orbitals, with PAW, cutoffs of 570 eV for the orbitals and 200 eV for the response, and the DFT code's own corrections for that cutoff and for the mesh. It takes the whole slab, without spin, in a cell 20 Å high, with a shifted 2×2 mesh, and the free adsorbate in a box. The slab has Fermi–Dirac smearing of 0.1 eV.", "the functionals": "Plane-wave PAW DFT, with a dipole correction and Gaussian smearing of 0.2 eV, extrapolated to none. r²SCAN+rVV10 relaxed the slabs at a cutoff of 570 eV with a Γ-centred 3×3 mesh. rev-vdW-DF2, vdW-DF2 and RPBE each relaxed the lowest structure and its references again, with no search of its own (so a looser form may be lower in it) and with the slab scaled to its own lattice, at 510 eV (570 for vdW-DF2). The free adsorbate is in a box, at Γ with 0.01 eV of smearing. The DFT code's cutoffs are the middle of a smooth edge, and its single points have its search for lower electronic states. The slab's runs have no spin."}, "known_errors": {"beyond DFT": "This sort of face and adsorbate is unchecked against measurements. In tests of convergence alone, a finer mesh or a higher response cutoff moved the RPA by 0.01 eV (1%) on average.", "the functionals": "Against 5 measured energies of small molecules on RuO₂, IrO₂ and TiN, r²SCAN+rVV10 failed our check. It missed them by 0.47 eV on average (41% of their mean), mostly binding too strongly. The other methods' errors in the energies were 31% in rev-vdW-DF2, 17% in vdW-DF2 and 36% in RPBE. Against the RPA on its own structures, on Cu, Ru, Mo and TiN, r²SCAN+rVV10 bound molecules more strongly by 0.42 eV on average (44%, in 38 cases), and atoms and radicals by 0.45 eV (12%, in 17). rev-vdW-DF2 did so by 21% and 13%. In 70 random cases, two searches that were at least as thorough as this one differed by over 0.05 eV in five (by up to 1.2 eV, or about 50%), and in a sixth only one of them found a minimum with the molecule whole. So a lower structure is missed in a few per cent or more. In 25 cases, 1.3 to 2 times the area moved the energy by 0.02 eV on average (1%), and 0.19 at most. On ten metallic faces two more held layers moved CO's and O's energies by 0.06 eV on average (2%), and by 0.13 at most. "}, "notes": ["Real cubic TaN has vacancies. This perfect, thin slab distorts, which lifts one top N in four and lowers the energy by about 0.17 eV for each top Ta. That pattern is this cell's, not a measured one, and an adsorbate can change it.", "The energies here count from a higher, metastable form."], "adsorption_energy_eV": {"RPA": -1.25, "r²SCAN+rVV10": -1.4, "rev-vdW-DF2": -1.33, "vdW-DF2": -1.17, "RPBE": -0.78}, "agreement": "All the methods agree on the sign.", "structure": {"about": "In Å, from the slab's nearest atom, with z along the outward normal.", "cell_ang": [[12.409, 0.0, 0.0], [0.0, 12.409, 0.0], [0.0, 0.0, 22.0]], "adsorbate": ["N -0.18 0.09 2.26", "H -1.00 -0.44 2.56", "H 0.64 -0.34 2.68", "H -0.28 1.04 2.61"], "nearest_atoms_of_the_slab": ["Ta 0.00 0.00 0.00", "N 1.48 -1.55 0.56", "N -1.66 -1.54 0.10", "N -1.60 1.60 0.10", "N 1.53 1.59 0.28", "Ta 0.06 3.23 -0.05", "Ta -3.30 0.10 -0.05", "Ta 2.92 -0.09 -0.03", "Ta 0.06 -3.03 -0.05", "Ta -3.29 -3.16 -0.05"]}, "run_times": ["the RPA on PBEsol's orbitals, in the DFT code, 2 runs (96 to 100 atoms): 360 to 545 s each on one H200.", "the RPA on PBEsol's orbitals, for the free adsorbate, in the DFT code (4 atoms): 13 s on one H100."]}